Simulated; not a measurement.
{"formula": "ScTe", "space_group": "P6_3/mmc", "property": "optical response and colour of a metal", "method": {"name": "r²SCAN+rVV10", "program": "dft", "known_error": "In our tests on 21 metals, its reflectance near 633 nm missed the measured one by 4 percentage points in the median, but by 19 to 28 in copper, TiN and AuAl₂, and in an earlier test by 38 in VN."}, "notes": ["The spectrum is that of independent particles, without local fields or spin–orbit coupling. The free electrons' damping isn't calculated, but taken as 0.1 eV. The transitions between bands are smeared by 0.1 eV, and their lifetimes, which would smooth peaks and dips, are left out.", "A reflectance is a flat surface's at normal incidence, and the colour is that of its mirror reflection in daylight. They and ε are means over polarisations. The film is free-standing and has that mean ε, and the sunlight is AM1.5G. The sphere is far smaller than the wavelength, and a value for a range is a mean over photon energy. The dip is the lowest clear local minimum from 390 to 750 nm, and its place is only rough.", "The lowest plasmon is taken as the first energy at which ε₁ rises through zero with an ε₂ under 2, or under 5 if that zero is sharp. The strongest peak of energy loss can lie far higher."], "values": {"unscreened_plasma_energy_of_free_electrons_eV": 3.19, "least_unscreened_plasma_energy_over_polarisations_eV": 2.76, "polarisation_of_plasmon_and_onset": "along c", "lowest_plasmon_eV": 7.66, "interband_onset_eV": null, "reflectance_percent": {"450 nm": 25, "550 nm": 22, "633 nm": 28, "650 nm": 32}, "permittivity_at_633_nm": {"ε1": 0.57, "ε2": 4.5}, "dip_in_reflectance": {"wavelength_nm": 560, "reflectance_percent": 22}, "interband_ε2": {"0.5 eV": 30, "0.75 eV": 26, "1 eV": 19, "1.25 eV": 13, "1.5 eV": 11, "2 eV": 4.3, "3 eV": 5.6, "5 eV": 8.1}, "colour_CIELAB": {"L*": 55, "a*": 7, "b*": -3, "C*": 7}, "sunlight_absorbed_by_an_opaque_piece_percent": 58, "daylight_through_a_10_nm_film_percent": 63, "width_of_hyperbolic_range_eV": 0.0, "absorption_of_a_small_sphere_in_water_um2_per_um3": {"400 to 700 nm": 18, "700 to 1350 nm": 12}, "mean_interband_ε2_from_800_to_2500_nm": 19}, "structure": {"cell": {"a": 4.116, "c": 6.901}, "sites": [["Sc", "2a", 0, 0, 0], ["Te", "2c", "1/3", "2/3", 0.25]], "relaxed_in": "r²SCAN+rVV10", "starting_structure": "a calculated one from the Materials Project"}, "ground_state": {"method": "r²SCAN+rVV10", "program": "dft", "energy_above_hull_meV_per_atom": 0, "magnetic_order": "none"}, "notes_on_the_results": {"notes": ["The free electrons' plasma energy is 3.19 eV (2.8 across c and 3.9 along c). The plasmon is given for light polarised along c, where the crystal conducts best. That polarisation's ε₁ first rises through zero at 2.02 eV, but with an ε₂ of 4.2 that is too damped to count as a plasmon. With such a loss a zero counts only if its width is under a fifth of its energy, and this one's is 0.46 eV. The lowest zero that is sharp, or has little loss, is the plasmon at 7.66 eV. By axis, the lowest plasmons are: none under 8 eV (a zero at 1.86 eV is too damped) across c and 7.66 eV (a zero at 2.02 eV is too damped) along c.", "Up to 8 eV, the mean ε₂ of the transitions between bands has a local peak of 10 at 6.2 eV. For light polarised along c, the ε₂ of the transitions between bands is already over 1 at 0.3 eV, the lowest energy that is looked at, so no onset is given. A clear window, in which it stays under 1 just above the plasmon, is looked for only where the plasmon lies under 5 eV.", "At 633 nm, by axis, ε is 1.5 + 4.5i across c and −1.2 + 4.4i along c. Depending on the polarisation, it reflects 24% across c and 36% along c, a contrast of 13 points by the unrounded values.", "Between 0.5 and 5 eV, a small sphere of it in water absorbs with its most prominent peak at 1.88 eV, where its cross-section for each volume is 29 μm² per μm³ and ε is −3.0 + 5.6i for the polarisation that absorbs most. By 5 eV that cross-section has risen further, to 38. The sphere's plasmon needs ε₁ near −3.5 and a small ε₂.", "From 1.86 eV to 2.01 eV, ε₁ is negative for one polarisation and positive for another, and that is the widest of several such stretches. But to count as hyperbolic it has to be larger in size than ε₂ in both, and no such range is 0.05 eV wide. Within that stretch it comes nearest at 1.95 eV, where ε is 1.3 + 4.5i across c and −1.4 + 4.5i along c.", "The remaining notes are on the crystal's structure and ground state.", "Another structure of this formula, a measured one (COD 2018282) in space group P6_3/mmc too but with its atoms arranged differently, lies 17 meV per atom above the crystal."]}, "run_times": {"this_property": ["r²SCAN+rVV10 single point with independent-particle optics (4 atoms, 847 k-points, 39 empty bands): 6.7 min on 4 vCPUs (AMD EPYC)."]}}